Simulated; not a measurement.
{"formula": "TiFeIrAl", "space_group": "F-43m", "property": "point defect", "of": {"defect": "Ga on Al's site"}, "method": {"name": "r²SCAN supercell at one k-point, searched from several starting structures in PBEsol, corrected for its size, and set against HSE06's band edges", "program": "VASP 6.6.1, with our DFT code for the band edges and the permittivity, and pydefect 0.10.1 for the correction"}, "notes": ["An electron that might trap itself beside it wasn't sought. Only the nearest neighbours are listed, so longer bonds may be left out. HSE06 may make the gap of a non-magnetic compound of Fe far too wide, as it does pyrite's by over 1 eV, so levels may lie nearer one edge or both than is given. The edges' error also passes into the formation energies of charged states, and of those with a shallow or localised carrier.", "The remaining notes are on the crystal's structure and ground state.", "In an intermetallic compound, boride, carbide or silicide of a transition metal, the gap in r²SCAN can be too wide as well as too narrow."], "values": {"host_band_gap_eV": 1.62, "stable_charges": [0], "transition_levels": [], "formation_energy_with_fermi_level_at_valence_band_top_eV": {"0": 0.14}, "formation_energy_with_fermi_level_in_mid_gap_eV": 0.14, "growth_for_these_energies": {"favours_the_defect": "most", "chemical_potentials_from_elements_at_0_K_eV": {"Ga": -0.54, "Al": -1.1}, "in_equilibrium_with": ["elemental Fe", "solid TiIrGa from Alexandria"]}}, "structure": {"cell": {"a": 5.946}, "sites": [["Ti", "4a", 0, 0, 0], ["Fe", "4c", 0.25, 0.25, 0.25], ["Ir", "4d", 0.75, 0.75, 0.75], ["Al", "4b", 0.5, 0.5, 0.5]], "relaxed_in": "r²SCAN", "starting_structure": "a calculated one from the Open Quantum Materials Database"}, "ground_state": {"method": "r²SCAN", "program": "our DFT code", "energy_above_hull_meV_per_atom": 0, "magnetic_order": "none"}, "notes_on_the_results": {"notes": ["Charges from +2 to −2 were calculated, in a supercell of 64 atoms whose images lie 10.3 Å apart. There, at one mean-value k-point, away from Γ, VASP relaxed 14 defect structures with PBEsol, and then, with r²SCAN, the best at each charge that the defect held. A relaxation stops, often at its first step in the second functional, once it is predicted to gain under 4 meV more in the first or 8 meV in the second, and that gain is counted. One that runs out of steps may have up to 50 meV left. The size correction (after Kumagai and Oba) uses a static permittivity of 45.", "Aligned by the mean electrostatic potential, HSE06's valence-band top lies 0.45 eV below r²SCAN's, and its conduction-band bottom 0.57 eV above r²SCAN's, whose gap is 0.59 eV with the supercell's settings. These values leave out spin–orbit coupling, which narrows the ground state's gap by 0.02 eV. Unless it is said below, a deep level stays put while those edges move, so its depth changes by that edge's shift.", "The defect is neutral at every Fermi level, with no level in the gap.", "At a charge of 0, it has 4 Fe at 2.58 Å, 4 Ir at 2.59 Å and 6 Ti at 2.97 Å, where Al had 4 Fe at 2.57 Å, 4 Ir at 2.57 Å and 6 Ti at 2.97 Å."], "on_the_method": {"known_error": "This sort of defect wasn't checked systematically, but donors' levels deeper than 0.1 eV were 0.4 eV from measured ones on average, and anion vacancies' 0.6 eV; formation energies were 0.5 eV off for Schottky and Frenkel pairs, nearly all in halides, and a like calculation of neutral oxygen vacancies was 0.8 eV off."}}, "run_times": {"this_property": ["Our DFT code, r²SCAN single point (4 atoms, 6×6×6 k-mesh): 3 s on 4 vCPUs (AMD EPYC).", "Our DFT code, HSE06 single point with band energies (4 atoms, 7×7×7 k-mesh, bands at 1 k-point): 18 s on 16 vCPUs (Intel Xeon).", "Our DFT code, r²SCAN single point with band energies (4 atoms, 7×7×7 k-mesh, bands at 4 k-points): 3 s on 4 vCPUs (AMD EPYC).", "Our DFT code, r²SCAN DFPT Γ-point phonons, permittivity and Born charges with their ground state (4 atoms, 9×9×9 k-mesh, 14×14×14 k-mesh for the density and further k-points of its own for the field's response): 46 s on 4 vCPUs (AMD EPYC).", "pydefect, finite-size charge corrections, 12 runs: 1 to 2 s each on 4 vCPUs (AMD EPYC), summing to 22 s.", "Its runs, timed or not, include those on the perfect crystal, and any on an element, but not those behind its hull of competing phases."]}}